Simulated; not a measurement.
{"formula": "TaPd", "space_group": "P4/nmm", "property": "surface energy and work function", "of": {"face": "(1 0 1)", "termination": "Ta, with Pd at 0.80 Å beneath it as cut"}, "method": {"name": "r²SCAN on a slab", "program": "dft", "known_error": "In our r²SCAN tests, work functions were 0.2 eV too low on average and up to 0.7 (37 faces of 16 crystals), and five elements' mean surface energies within 21% of measurement; compounds' are untested."}, "notes": ["The surface stress is rough: in our test on one face of a metal, it went from 0.8 to 1.9 N/m with the mesh and the thickness.", "The cut breaks 26.4 Ta–Pd (2.69 to 2.95 Å), 17.6 Ta–Ta (2.91 to 3.29 Å) and 8.8 Pd–Pd (2.81 Å) bonds per nm², for the two new faces together.", "The slab is bare and stoichiometric. A learned potential (PET-OMat) chose its cut and starting positions, from which r²SCAN relaxed it. A reconstruction may have been missed, and no other thickness was tried.", "The values leave out spin–orbit coupling."], "structure": {"origin_choice": 2, "cell": {"a": 3.287, "c": 6.068}, "sites": [["Ta", "2c", 0.25, 0.25, 0.1446], ["Pd", "2c", 0.25, 0.25, 0.6307]], "relaxed_in": "r²SCAN", "starting_structure": "a calculated one from the Materials Project", "slab": {"atoms": 20, "thickness_A": 14.5, "surface_cell": {"a": 3.29, "b": 6.9, "gamma": 90.0}}}, "values": {"surface_energy_J_per_m2": 2.65, "work_function_eV": 3.8, "tensile_surface_stress_averaged_over_directions_N_per_m": 2.0, "outer_atoms_move_out_from_slab_middle_A": {"Ta": -0.36}}, "ground_state": {"method": "r²SCAN", "program": "dft", "energy_above_hull_meV_per_atom": 0, "magnetic_order": "none"}, "run_times": {"this_property": ["The learned potential PET-OMat, first guess at the structure, which DFT may not use (4 atoms): 9 s on 4 vCPUs (AMD EPYC).", "The learned potential PET-OMat, screening and relaxations of candidate slabs, 3 runs (at most 112 atoms): from 21 s (1 face) to 70 s (14 faces) on 16 vCPUs (AMD EPYC), summing to 2.0 min.", "r²SCAN relaxation in a fixed cell, 3 runs (cell with vacuum): from 22 s (12 atoms, 121 k-points, 3 steps) to 58 s (20 atoms, 66 k-points, 5 steps) on 16 vCPUs, summing to 2.3 min.", "r²SCAN single point, 4 runs: from 8 s (4 atoms, 3,179 k-points) to 22 s (4 atoms, 3,128 k-points) on 4 vCPUs (AMD EPYC), summing to 67 s.", "r²SCAN single point, 2 runs (20 atoms, cell with vacuum): 23 s (136 k-points) and 28 s (153 k-points) on 16 vCPUs (AMD EPYC).", "Together these used 87 vCPU-minutes.", "These runs were for 3 cuts of its faces together."]}}